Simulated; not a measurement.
{"formula": "CsK2MnCl5", "space_group": "I4/mcm", "property": "altermagnetism and spin splitting", "method": {"name": "r²SCAN+U+rVV10 (U = 1.7 eV on Mn)", "program": "dft", "known_error": "Its classing of a given order agreed with a second analysis for all 137 antiferromagnets in our tests, so it is as sure as the calculated order and structure."}, "notes": ["The remaining notes are on the crystal's structure and ground state.", "In our tests on five chlorides and bromides, the gap in r²SCAN with a U was up to 1.5 eV too narrow.", "r²SCAN+U+rVV10 can choose the wrong magnetic order, or give one to a crystal that really has none."], "structure": {"cell": {"a": 8.549, "c": 14.299}, "sites": [["Cs", "4a", 0, 0, 0.25], ["K", "8h", 0.1618, 0.6618, 0], ["Mn", "4b", 0, 0.5, 0.25], ["Cl", "4c", 0, 0, 0], ["Cl", "16l", 0.1483, 0.6483, 0.3564]], "relaxed_in": "r²SCAN+U+rVV10 (U = 1.7 eV on Mn)", "starting_structure": "a calculated one from the Alexandria database"}, "values": {"is_altermagnet": false, "largest_spin_moment_within_a_sphere_μB": 4.3}, "ground_state": {"method": "r²SCAN+U+rVV10", "program": "dft", "energy_above_hull_meV_per_atom": 26, "magnetic_order": "antiferromagnetic"}, "notes_on_the_results": {"notes": ["In the calculated order, spins are opposed in all of the Mn–Mn pairs at 6.04 Å and in all at 7.15 Å. The real crystal's pattern can be another.", "It isn't an altermagnet, since an inversion takes one spin's atoms to the other's, which makes the two spins' bands the same at every k-point. None of the orders that were searched is one."]}}